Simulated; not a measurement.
{"material": "amorphous SiO₂/largely crystalline HfO₂ with an oxide layer of 75% Ta and 25% Li", "family": "dipole layers between amorphous silica and largely crystalline hafnia", "design": {"dopant": "Li", "codopant": "Ta", "share": 75}, "added_cations_1e14_per_cm2": {"Li": 1.81, "Ta": 5.44}, "method": "Learned potentials made this structure. NEP89 quenched the two films, and PET-MAD relaxed them, and then, with every mass set to 25 u, melted the middle of the stack at 5000 K, held it at 3200 K for 4.5 ps, cooled it to 1400 K in 9 ps and then to 100 K, and relaxed it. r²SCAN at 500 eV (PAW, Γ point, dipole correction) then relaxed it for up to 12 steps, towards 0.12 eV/Å. Atoms tagged 0 stayed where the potentials put them, and those tagged 2 moved as one body. The undoped stacks' and crystalline oxides' values were calculated beforehand in the DFT code, with the same PAW files. A threshold shift is the vacuum step of a blank, which is the same stack with a layer of HfO₂, less this stack's.", "check_against_measurements": "This method missed its check: for six elements, differences between mean shifts were 0.32 V off, where 0.25 was allowed and predicting no change gives 0.44. That supports a large change's direction, and not its size. The other quantities are unchecked. No measured shift was compared for Li.", "limits": "There is no silicon channel, gate metal or fixed charge, and the layer was put at the interface by hand. The potentials have no explicit long-range electrostatics. PET-MAD's energies favour large dipoles more than r²SCAN's do, so it probably exaggerates differences between layers. The slab's free faces can set its gap. The melt's height is fixed by an assumed volume for each oxide, which the added thickness mostly repeats.", "note": "This is one small glass. Its step scatters from glass to glass by 0.6 to 1.2 V, depending on the layer, so only the mean of many is a prediction. A state's shares are as the DFT code divides it among the atoms, and another division would give other shares.", "zero_of_the_shifts": "The blank only adds HfO₂ to HfO₂, which should shift nothing, yet its vacuum step lies 0.26 ± 0.05 V from that of the stack with no layer, for an unknown cause. So the zero of these shifts is unsure by about that much, and those from the blank were mostly more negative than the measured ones.", "threshold_shift_of_all_cells_V": {"mean": -0.517, "standard_error": 0.08, "cells": 126, "mean_from_the_stack_with_no_layer": -0.257}, "r2SCAN": {"vacuum_step_hafnia_less_silica_eV": -0.428, "slab_gap_eV": 3.979, "highest_filled_state_shares": {"O": 0.95, "Si": 0.0, "Hf": 0.05, "Li": 0.0, "Ta": 0.0}, "lowest_empty_state_shares": {"O": 0.35, "Si": 0.0, "Hf": 0.13, "Li": 0.0, "Ta": 0.51}, "threshold_shift_V": -1.267, "largest_force_left_eV_per_angstrom": 0.094, "dopants": {"Li": {"effective_coordination_number": 3.07, "oxygen_bond_angstrom": 1.916, "share_of_its_oxygens_on_Si": 0.4, "share_of_its_oxygens_on_Hf": 0.2}, "Ta": {"effective_coordination_number": 4.95, "oxygen_bond_angstrom": 1.94, "share_of_its_oxygens_on_Si": 0.16, "share_of_its_oxygens_on_Hf": 0.68}}, "Si_O_Si_bridges": 45, "oxygens_on_one_Si": 6, "O_O_bonds": 0}, "structure_from_the_learned_potentials": {"cell_angstrom": [10.5, 10.5, 29.0], "elements": "O O O O O Si Si O O O O O O O Si O O Si O O O Si Si Si Si O O Si O O O Si O Si O O O O O O O Si O O O Si O Si O O Si Si O O Si O Si O O Si Si O O O Si O Si O O Si O Si O O O O Hf Hf O Hf Hf O O O O O O O O Hf O O Hf Hf O Hf O Hf Hf O O O Hf O Hf Hf O Hf O Hf O O O O Hf O Hf Hf O Hf O Hf O Hf O O O O O O O O O O O O O O O Hf Hf Hf O O O O O Li O Ta O O O Ta Ta O O O Li O O O Ta Ta O O Ta O", "tags": "000100001100000111100001011101001111100100100110101111101101001110011110211212212211111222212122211111211222112122121222111211122212112221212112111111111111111111111111", "positions_angstrom": [[8.595, 2.858, 5.074], [7.49, 2.323, 7.385], [4.572, 2.184, 7.669], [3.852, 7.186, 12.78], [8.938, 7.068, 8.326], [7.246, 3.088, 5.976], [4.482, 1.883, 6.08], [7.182, 4.684, 6.258], [7.719, 3.17, 11.484], [4.605, 0.018, 9.449], [0.291, 10.341, 7.739], [3.583, 8.041, 5.623], [9.866, 8.601, 6.033], [5.073, 6.066, 6.187], [10.054, 2.414, 5.677], [9.839, 4.845, 11.443], [1.553, 3.811, 11.191], [4.624, 1.625, 9.181], [3.306, 2.282, 9.872], [5.875, 2.416, 5.396], [7.478, 7.368, 6.224], [3.532, 6.531, 6.227], [8.811, 2.454, 8.307], [2.726, 7.67, 11.76], [6.568, 6.095, 6.761], [8.814, 3.772, 9.235], [0.674, 0.743, 12.075], [4.242, 2.01, 12.849], [2.935, 6.519, 7.747], [3.423, 4.891, 9.812], [10.207, 0.818, 5.339], [3.209, 9.513, 6.21], [3.932, 3.444, 12.134], [8.024, 9.35, 10.965], [7.982, 8.717, 12.426], [3.326, 0.826, 12.239], [9.101, 1.191, 9.228], [2.65, 5.409, 5.413], [6.499, 6.269, 8.382], [5.943, 2.189, 9.925], [4.184, 0.282, 5.835], [2.167, 3.931, 5.954], [0.937, 5.641, 9.396], [8.343, 9.506, 7.852], [10.048, 2.59, 7.287], [7.623, 6.889, 9.355], [5.814, 1.72, 12.558], [9.527, 10.202, 8.749], [7.716, 5.787, 10.532], [0.786, 3.398, 5.25], [3.12, 3.604, 10.76], [2.032, 10.491, 11.707], [9.494, 9.433, 10.193], [3.392, 8.108, 10.293], [0.816, 5.282, 10.978], [2.064, 4.099, 7.588], [3.326, 9.491, 9.395], [2.032, 9.01, 12.354], [1.741, 9.798, 5.615], [8.465, 4.377, 10.691], [8.673, 8.107, 7.057], [3.147, 9.31, 7.812], [2.096, 10.3, 10.088], [4.494, 5.706, 14.853], [4.203, 7.219, 14.388], [3.262, 2.797, 5.549], [2.335, 5.307, 8.659], [7.182, 8.297, 10.028], [7.454, 0.374, 11.092], [6.786, 1.833, 11.268], [5.619, 8.084, 14.449], [0.245, 10.005, 6.149], [3.984, 2.762, 23.859], [4.989, 2.776, 20.164], [6.637, 3.317, 15.155], [1.542, 2.761, 23.919], [9.577, 0.972, 19.748], [2.692, 4.51, 23.494], [9.192, 8.01, 21.905], [9.013, 10.433, 16.616], [0.103, 6.26, 22.395], [9.232, 9.766, 23.855], [2.679, 0.847, 17.986], [5.174, 0.591, 19.037], [8.167, 8.614, 16.084], [5.776, 8.111, 18.09], [4.776, 2.616, 16.929], [9.232, 2.765, 23.858], [6.79, 2.763, 23.912], [2.691, 1.01, 23.493], [6.472, 1.013, 22.094], [5.344, 6.175, 20.134], [7.938, 4.512, 23.486], [6.362, 2.28, 18.617], [1.542, 9.759, 23.918], [0.105, 2.762, 22.389], [9.194, 1.019, 21.901], [2.946, 1.579, 16.154], [3.414, 1.316, 19.801], [0.148, 6.865, 15.935], [6.35, 4.36, 18.46], [0.645, 7.86, 18.372], [2.691, 8.009, 23.495], [4.152, 2.087, 14.446], [4.179, 4.669, 19.482], [5.353, 6.263, 22.385], [6.467, 4.513, 22.095], [7.938, 8.012, 23.487], [1.605, 3.156, 16.331], [5.991, 1.475, 15.468], [3.944, 1.013, 21.907], [8.185, 6.827, 14.321], [6.791, 6.263, 23.911], [3.984, 9.765, 23.865], [9.379, 7.993, 19.559], [3.943, 8.017, 21.908], [2.076, 7.949, 19.807], [7.941, 1.013, 23.485], [1.22, 1.012, 22.103], [0.107, 9.76, 22.388], [0.114, 6.41, 20.327], [0.954, 4.512, 19.833], [4.456, 0.053, 16.208], [5.354, 2.762, 22.386], [2.942, 8.122, 17.854], [4.084, 5.246, 17.628], [0.122, 2.684, 20.333], [1.218, 4.513, 22.108], [1.544, 6.26, 23.926], [3.987, 6.263, 23.862], [7.614, 7.219, 20.028], [6.792, 9.763, 23.913], [0.528, 9.661, 16.41], [1.624, 1.011, 14.735], [9.189, 4.518, 21.902], [3.94, 4.516, 21.905], [9.232, 6.262, 23.866], [7.869, 1.88, 19.706], [1.22, 8.007, 22.106], [4.388, 9.544, 17.946], [5.353, 9.763, 22.389], [5.385, 4.615, 16.236], [0.149, 9.633, 20.325], [6.469, 8.014, 22.096], [9.369, 9.995, 14.334], [3.21, 9.658, 19.866], [2.892, 7.857, 15.205], [0.116, 2.508, 11.6], [2.551, 5.963, 19.831], [10.419, 0.99, 13.92], [2.572, 3.266, 19.557], [10.09, 1.581, 17.89], [9.5, 1.757, 15.578], [6.632, 6.524, 18.634], [8.744, 6.355, 16.031], [8.861, 9.793, 18.566], [9.238, 4.492, 15.803], [6.829, 5.998, 16.574], [8.414, 3.355, 14.352], [9.708, 2.512, 13.194], [8.647, 6.788, 17.956], [10.398, 4.386, 18.199], [1.432, 8.089, 16.531], [10.339, 3.164, 16.779], [7.223, 1.121, 17.053], [6.878, 0.008, 14.496], [7.433, 8.711, 14.27], [1.573, 6.498, 11.716]]}, "structure_after_r2SCAN": {"cell_angstrom": [10.5, 10.5, 29.0], "elements": "O O O O O Si Si O O O O O O O Si O O Si O O O Si Si Si Si O O Si O O O Si O Si O O O O O O O Si O O O Si O Si O O Si Si O O Si O Si O O Si Si O O O Si O Si O O Si O Si O O O O Hf Hf O Hf Hf O O O O O O O O Hf O O Hf Hf O Hf O Hf Hf O O O Hf O Hf Hf O Hf O Hf O O O O Hf O Hf Hf O Hf O Hf O Hf O O O O O O O O O O O O O O O Hf Hf Hf O O O O O Li O Ta O O O Ta Ta O O O Li O O O Ta Ta O O Ta O", "tags": "000100001100000111100001011101001111100100100110101111101101001110011110211212212211111222212122211111211222112122121222111211122212112221212112111111111111111111111111", "positions_angstrom": [[8.595, 2.858, 5.074], [7.49, 2.323, 7.385], [4.572, 2.184, 7.669], [3.974, 7.244, 12.864], [8.938, 7.068, 8.326], [7.246, 3.088, 5.976], [4.482, 1.883, 6.08], [7.182, 4.684, 6.258], [7.889, 3.084, 11.454], [4.654, 0.019, 9.414], [0.291, 10.341, 7.739], [3.583, 8.041, 5.623], [9.866, 8.601, 6.033], [5.073, 6.066, 6.187], [10.054, 2.414, 5.677], [9.917, 4.846, 11.445], [1.647, 3.845, 11.246], [4.695, 1.629, 9.184], [3.416, 2.3, 9.927], [5.875, 2.416, 5.396], [7.478, 7.368, 6.224], [3.532, 6.531, 6.227], [8.811, 2.454, 8.307], [2.839, 7.708, 11.83], [6.568, 6.095, 6.761], [8.865, 3.79, 9.202], [0.812, 0.82, 12.183], [4.378, 2.022, 12.908], [2.935, 6.519, 7.747], [3.45, 4.89, 9.797], [10.207, 0.818, 5.339], [3.209, 9.513, 6.21], [4.017, 3.457, 12.187], [8.12, 9.307, 11.009], [8.18, 8.722, 12.485], [3.452, 0.844, 12.294], [9.076, 1.183, 9.218], [2.65, 5.409, 5.413], [6.499, 6.269, 8.382], [6.056, 2.16, 9.886], [4.184, 0.282, 5.835], [2.167, 3.931, 5.954], [0.971, 5.661, 9.439], [8.343, 9.506, 7.852], [10.048, 2.59, 7.287], [7.641, 6.856, 9.37], [5.924, 1.745, 12.522], [9.527, 10.202, 8.749], [7.755, 5.729, 10.524], [0.786, 3.398, 5.25], [3.211, 3.626, 10.805], [2.139, 10.536, 11.765], [9.558, 9.422, 10.18], [3.457, 8.141, 10.332], [0.908, 5.313, 11.03], [2.064, 4.099, 7.588], [3.358, 9.508, 9.407], [2.123, 9.045, 12.399], [1.741, 9.798, 5.615], [8.556, 4.349, 10.684], [8.673, 8.107, 7.057], [3.147, 9.31, 7.812], [2.168, 10.345, 10.138], [4.735, 5.759, 14.948], [4.43, 7.27, 14.459], [3.262, 2.797, 5.549], [2.335, 5.307, 8.659], [7.251, 8.247, 10.1], [7.504, 0.311, 11.1], [6.889, 1.792, 11.24], [5.864, 8.103, 14.488], [0.245, 10.005, 6.149], [4.37, 2.792, 24.03], [5.345, 2.811, 20.313], [6.882, 3.361, 15.246], [1.928, 2.791, 24.09], [9.923, 1.01, 19.928], [3.077, 4.54, 23.665], [9.578, 8.04, 22.076], [9.278, 10.46, 16.821], [0.489, 6.29, 22.566], [9.618, 9.795, 24.026], [3.015, 0.888, 18.143], [5.503, 0.635, 19.175], [8.373, 8.728, 16.198], [6.081, 8.148, 18.303], [5.038, 2.674, 17.009], [9.618, 2.794, 24.029], [7.176, 2.792, 24.083], [3.076, 1.04, 23.664], [6.857, 1.043, 22.265], [5.716, 6.176, 20.315], [8.323, 4.542, 23.657], [6.697, 2.319, 18.755], [1.928, 9.788, 24.089], [0.491, 2.792, 22.56], [9.58, 1.048, 22.072], [3.219, 1.588, 16.28], [3.762, 1.345, 19.974], [0.428, 6.912, 16.061], [6.729, 4.367, 18.586], [0.948, 7.882, 18.508], [3.077, 8.039, 23.666], [4.379, 2.078, 14.513], [4.516, 4.71, 19.671], [5.739, 6.292, 22.556], [6.853, 4.543, 22.266], [8.324, 8.041, 23.658], [1.91, 3.188, 16.471], [6.245, 1.517, 15.576], [4.33, 1.043, 22.078], [8.495, 6.907, 14.464], [7.177, 6.293, 24.082], [4.37, 9.795, 24.036], [9.707, 8.0, 19.726], [4.328, 8.046, 22.079], [2.386, 7.998, 19.944], [8.326, 1.043, 23.656], [1.605, 1.041, 22.274], [0.492, 9.79, 22.559], [0.472, 6.456, 20.485], [1.3, 4.543, 20.009], [4.742, 0.086, 16.344], [5.739, 2.792, 22.557], [3.236, 8.199, 17.996], [4.493, 5.346, 17.82], [0.479, 2.712, 20.502], [1.603, 4.543, 22.279], [1.93, 6.29, 24.097], [4.373, 6.292, 24.033], [7.977, 7.168, 20.192], [7.178, 9.793, 24.084], [0.788, 9.696, 16.55], [1.863, 1.035, 14.856], [9.574, 4.548, 22.074], [4.326, 4.546, 22.076], [9.618, 6.291, 24.038], [8.199, 1.886, 19.838], [1.605, 8.036, 22.277], [4.7, 9.596, 18.095], [5.739, 9.793, 22.56], [5.652, 4.679, 16.333], [0.521, 9.644, 20.481], [6.855, 8.043, 22.267], [9.568, 10.039, 14.399], [3.552, 9.695, 20.03], [3.165, 7.915, 15.326], [0.234, 2.607, 11.79], [2.902, 6.01, 19.995], [10.636, 1.042, 14.078], [2.921, 3.305, 19.734], [10.405, 1.652, 18.082], [9.804, 1.763, 15.777], [6.949, 6.544, 18.775], [9.034, 6.397, 16.163], [9.184, 9.831, 18.748], [9.514, 4.527, 15.988], [7.118, 6.039, 16.708], [8.66, 3.457, 14.534], [9.922, 2.598, 13.403], [8.94, 6.88, 18.07], [10.773, 4.429, 18.359], [1.71, 8.132, 16.678], [10.654, 3.202, 16.948], [7.498, 1.151, 17.151], [7.039, 0.066, 14.5], [7.678, 8.788, 14.359], [1.691, 6.518, 11.76]]}, "run_times": ["melt and quench of 2 cells with the learned potential PET-MAD, 64 runs (168 atoms): 2,199 to 11,601 s each on 4 vCPUs (AMD EPYC, Intel Xeon).", "r²SCAN relaxation, 127 runs (168 atoms): 124 to 690 s each on 16 vCPUs (AMD EPYC, Intel Xeon).", "HSE06 single point, 4 runs (168 atoms): 436 to 1,161 s each on 16 vCPUs (AMD EPYC, Intel Xeon)."]}